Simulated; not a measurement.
{"formula": "Y5PSe5", "space_group": "C2/m", "property": "relaxed structure and formation energy", "method": {"name": "r²SCAN+rVV10", "program": "dft"}, "notes": ["A learned potential took the relaxation's first steps, and DFT finished it. No distortion of lower symmetry was looked for, except any that an order of spins or orbitals brings, so the crystal may be unstable against one.", "The hull is built from a list of measured and predicted phases of these elements, in the same method. Most of those were relaxed by a learned potential and then loosely by DFT, which in a few left the potential's cell as it was.", "In our tests the cohesive energies of 22 transition metals missed by 0.4 eV per atom on average, and a compound carries its elements' errors in proportion.", "The states at the Fermi level are averaged over about 0.1 eV.", "A label such as Y1 counts that element's sites, in the structure's order.", "The formation energy is relative to hcp Y (ferromagnetic in r²SCAN+rVV10, unlike the real metal; the moments lower that metal by about 40 meV per Y atom), black P (measured enthalpies usually start from red P or else from white P, which lies higher) and trigonal Se.", "Our list of phases has no other structure of this formula, so none was compared."], "structure": {"cell": {"a": 12.8, "b": 5.703, "c": 8.048, "beta": 108.42}, "sites": [["Y", "2a", 0, 0, 0], ["Y", "4i", 0.3397, 0, 0.6725], ["Y", "4i", 0.3421, 0, 0.1683], ["P", "2b", 0, 0.5, 0], ["Se", "2d", 0, 0.5, 0.5], ["Se", "4i", 0.1682, 0, 0.8332], ["Se", "4i", 0.1693, 0, 0.3347]], "relaxed_in": "r²SCAN+rVV10", "before_relaxation": {"source": "a guess, made by putting other elements into another crystal's structure, and relaxing or resizing it with learned potentials", "space_group": "C2/m", "cell": {"a": 12.862, "b": 5.737, "c": 8.107, "beta": 108.43}, "sites": [["Y", "2a", 0, 0, 0], ["Y", "4i", 0.3402, 0, 0.6744], ["Y", "4i", 0.3424, 0, 0.1671], ["P", "2b", 0, 0.5, 0], ["Se", "2d", 0, 0.5, 0.5], ["Se", "4i", 0.1678, 0, 0.8331], ["Se", "4i", 0.1709, 0, 0.3346]]}}, "values": {"formation_energy_eV_per_atom": -2.15, "energy_above_hull_meV_per_atom": 0, "cohesive_energy_eV_per_atom": 5.68, "band_gap_eV": 0.0, "states_at_fermi_level_per_eV_per_atom": 0.28, "unenhanced_sommerfeld_coefficient_mJ_per_K2_per_mol_of_atoms": 0.67, "density_g_per_cm3": 5.19, "volume_Å3_per_atom": 25.33, "magnetic_order": "none", "dimensions_of_bonding": 3, "is_polar": false, "nearest_neighbours_Å": {"Y–P": 2.77, "Y–Se": 2.79}, "neighbours": {"Y1": "2 P at 2.85 Å and 4 Se at 2.87 Å [YP₂Se₄ octahedron]", "Y2 and Y3": "1 P at 2.77 to 2.78 Å and 5 Se at 2.79 to 2.93 Å [YPSe₅ octahedron]", "P": "6 Y (2 at 2.77, 2 at 2.78 and 2 at 2.85 Å)", "Se1": "4 Y (2 at 2.79 and 2 at 2.82 Å)", "Se2 and Se3": "5 Y at 2.85 to 2.93 Å"}, "shortest_distances_of_other_pairs_Å": {"Y–Y": 3.86}, "lowest_mixture_of_other_formulas": [{"formula": "Y3Se4", "space_group": "C2/m", "share_of_atoms": 0.636, "formation_energy_eV_per_atom": -2.182, "structure_is_by_analogy": true}, {"formula": "Y2PSe", "space_group": "R-3m", "share_of_atoms": 0.364, "formation_energy_eV_per_atom": -2.07, "structure_is_by_analogy": true}], "energy_above_that_mixture_meV_per_atom": -9}, "notes_on_the_results": {"notes": ["Through its 2 P and 4 Se, Y1 shares edges with 10 Y, and corners with 6 Y (Y–P/Se–Y 179 to 180°). Through its 1 P and 5 Se, Y2 shares edges with 9 Y, and corners with 6 Y (Y–P/Se–Y 176 to 180°). Through its 1 P and 5 Se, Y3 shares edges with 10 Y, and corners with 4 Y (Y–P/Se–Y 175 to 180°).", "The relaxed crystal is itself among the listed phases, one built by analogy with a form of Y₅AsSe₅.", "No lower state came from starting with parallel spins."], "on_the_method": {"known_error": "On compounds with a large volume per atom in our tests, it missed measured formation enthalpies by 0.06 eV per atom and volumes by 1.7% on average. Its competing phases and elements may have used any of our builds. Put on one zero, their energies agreed within 0.13 meV per atom in nine of ten, but about one magnetic run in fifty ended in another state."}}, "run_times": {"relaxation_and_ground_state": ["The learned potential PET-MAD, first guess at the structure, which DFT may not use (11 atoms): 14 s on 4 vCPUs (AMD EPYC).", "r²SCAN+rVV10 single point (11 atoms, 36 k-points, spin-polarised): 15 s on 4 vCPUs (AMD EPYC).", "r²SCAN+rVV10 single point, 4 runs (11 atoms): from 7 s (135 k-points, light settings) to 10 s (135 k-points, spin-polarised, light settings) on 16 vCPUs (AMD EPYC), summing to 37 s.", "r²SCAN+rVV10 relaxation (11 atoms, 135 k-points, 5 steps): 14 s on 16 vCPUs (AMD EPYC).", "r²SCAN+rVV10 single point with band energies (11 atoms, 200 k-points, bands at 239 k-points): 17 s on 16 vCPUs (AMD EPYC).", "Together these used 20 vCPU-minutes."]}}